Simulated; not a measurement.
{"series": "A free film of a compound in the phase polar orthorhombic (Pca2₁) with (101) faces, 8 layers of cations thick, at +1.5% biaxial strain, with 1 × (OH⁻ added on the polarisation's positive face and H⁺ added on its negative one) in the cell", "what_changes": "the compound", "about": "These values are gathered from the members' own records, and the series may have further members that aren't given here. A pair of members is compared in the methods that have both. The methods disagree on it if two put it in opposite orders, each by more than any stated margin, and it's otherwise too close to tell if one is within that margin. Signs are counted likewise. A percentage is null where the mean size is within the margin. Agreement between methods doesn't show that they're right.", "quantities": [{"quantity": "the mean surface energy of its two faces, against free H2O at 0 K, in J/m²", "methods_and_checks": ["Single points, in VASP unless another code is named, on r²SCAN+rVV10 structures that the learned potential PET-MAD searched, at 0 K with static nuclei. One-shot HSE06 is HSE06's energy and levels on r²SCAN+rVV10's orbitals, without self-consistency. It hasn't been checked against measurements. A search with twice the effort, from another seed, found a lower form, by over 0.02 J/m², in 3 of 34 films with an ending or moved ions that keep their phase. The largest gain was 0.09 J/m², or 8% of their mean surface energy. The records give the forms so found, but a film with no such start may have missed as much."], "members": [{"member": "HfO2", "note": "The bare film that its change counts from is only metastable, 0.25 J/m² over one that has left the phase, in r²SCAN+rVV10.", "r²SCAN+rVV10": 1.583, "r²SCAN": 1.357, "PBEsol": 1.258, "LDA": 1.402, "one-shot HSE06": 1.243, "HSE06": 1.237}, {"member": "ZrO2", "note": "The bare film that its change counts from is only metastable, 0.24 J/m² over one that has left the phase, in r²SCAN+rVV10.", "r²SCAN+rVV10": 1.423, "r²SCAN": 1.217, "PBEsol": 1.129, "LDA": 1.277, "one-shot HSE06": 1.123, "HSE06": 1.121}, {"member": "Hf0.5Zr0.5O2", "note": "The bare film that its change counts from is only metastable, 0.18 J/m² over one that has left the phase, in r²SCAN+rVV10.", "r²SCAN+rVV10": 1.488, "r²SCAN": 1.273, "PBEsol": 1.181, "LDA": 1.328, "one-shot HSE06": 1.171, "HSE06": 1.166}], "agreement": {"margin": 0.02, "all methods": {"on_each_member's_sign": {"agree": 3, "disagree": 0}, "on_each_pair's_order": {"agree": 3, "disagree": 0}}, "r²SCAN against r²SCAN+rVV10": {"on_each_member's_sign": {"agree": 3, "disagree": 0}, "on_each_pair's_order": {"agree": 3, "disagree": 0}, "mean_difference": -0.216, "mean_absolute_difference_as_percent_of_the_mean_size": 14.4, "mean_absolute_difference_in_changes_between_members_as_percent_of_their_mean_size": 12.5}, "PBEsol against r²SCAN+rVV10": {"on_each_member's_sign": {"agree": 3, "disagree": 0}, "on_each_pair's_order": {"agree": 3, "disagree": 0}, "mean_difference": -0.309, "mean_absolute_difference_as_percent_of_the_mean_size": 20.6, "mean_absolute_difference_in_changes_between_members_as_percent_of_their_mean_size": 19.4}, "LDA against r²SCAN+rVV10": {"on_each_member's_sign": {"agree": 3, "disagree": 0}, "on_each_pair's_order": {"agree": 3, "disagree": 0}, "mean_difference": -0.162, "mean_absolute_difference_as_percent_of_the_mean_size": 10.8, "mean_absolute_difference_in_changes_between_members_as_percent_of_their_mean_size": 21.9}, "one-shot HSE06 against r²SCAN+rVV10": {"on_each_member's_sign": {"agree": 3, "disagree": 0}, "on_each_pair's_order": {"agree": 3, "disagree": 0}, "mean_difference": -0.319, "mean_absolute_difference_as_percent_of_the_mean_size": 21.3, "mean_absolute_difference_in_changes_between_members_as_percent_of_their_mean_size": 25.0}, "HSE06 against r²SCAN+rVV10": {"on_each_member's_sign": {"agree": 3, "disagree": 0}, "on_each_pair's_order": {"agree": 3, "disagree": 0}, "mean_difference": -0.323, "mean_absolute_difference_as_percent_of_the_mean_size": 21.6, "mean_absolute_difference_in_changes_between_members_as_percent_of_their_mean_size": 27.5}}}, {"quantity": "the film's energy over the compound's usual crystal, against free H2O at 0 K, in meV per cation", "methods_and_checks": ["Single points, in VASP unless another code is named, on r²SCAN+rVV10 structures that the learned potential PET-MAD searched, at 0 K with static nuclei. One-shot HSE06 is HSE06's energy and levels on r²SCAN+rVV10's orbitals, without self-consistency. It hasn't been checked against measurements. A search with twice the effort, from another seed, found a lower form, by over 0.02 J/m², in 3 of 34 films with an ending or moved ions that keep their phase. The largest gain was 0.09 J/m², or 8% of their mean surface energy. The records give the forms so found, but a film with no such start may have missed as much."], "members": [{"member": "HfO2", "note": "The bare film that its change counts from is only metastable, 0.25 J/m² over one that has left the phase, in r²SCAN+rVV10.", "r²SCAN+rVV10": 526.2, "r²SCAN": 471.2, "PBEsol": 444.8, "LDA": 494.1, "one-shot HSE06": 451.0, "HSE06": 449.9}, {"member": "ZrO2", "note": "The bare film that its change counts from is only metastable, 0.24 J/m² over one that has left the phase, in r²SCAN+rVV10.", "r²SCAN+rVV10": 475.7, "r²SCAN": 424.0, "PBEsol": 410.0, "LDA": 458.2, "one-shot HSE06": 416.3, "HSE06": 415.6}, {"member": "Hf0.5Zr0.5O2", "note": "The bare film that its change counts from is only metastable, 0.18 J/m² over one that has left the phase, in r²SCAN+rVV10.", "r²SCAN+rVV10": 496.0, "r²SCAN": 442.5, "PBEsol": 423.5, "LDA": 471.8, "one-shot HSE06": 429.6, "HSE06": 428.4}], "agreement": {"margin": 3.0, "all methods": {"on_each_member's_sign": {"agree": 3, "disagree": 0}, "on_each_pair's_order": {"agree": 3, "disagree": 0}}, "r²SCAN against r²SCAN+rVV10": {"on_each_member's_sign": {"agree": 3, "disagree": 0}, "on_each_pair's_order": {"agree": 3, "disagree": 0}, "mean_difference": -53.4, "mean_absolute_difference_as_percent_of_the_mean_size": 10.7, "mean_absolute_difference_in_changes_between_members_as_percent_of_their_mean_size": 6.5}, "PBEsol against r²SCAN+rVV10": {"on_each_member's_sign": {"agree": 3, "disagree": 0}, "on_each_pair's_order": {"agree": 3, "disagree": 0}, "mean_difference": -73.2, "mean_absolute_difference_as_percent_of_the_mean_size": 14.7, "mean_absolute_difference_in_changes_between_members_as_percent_of_their_mean_size": 31.1}, "LDA against r²SCAN+rVV10": {"on_each_member's_sign": {"agree": 3, "disagree": 0}, "on_each_pair's_order": {"agree": 3, "disagree": 0}, "mean_difference": -24.6, "mean_absolute_difference_as_percent_of_the_mean_size": 4.9, "mean_absolute_difference_in_changes_between_members_as_percent_of_their_mean_size": 28.9}, "one-shot HSE06 against r²SCAN+rVV10": {"on_each_member's_sign": {"agree": 3, "disagree": 0}, "on_each_pair's_order": {"agree": 3, "disagree": 0}, "mean_difference": -67.0, "mean_absolute_difference_as_percent_of_the_mean_size": 13.4, "mean_absolute_difference_in_changes_between_members_as_percent_of_their_mean_size": 31.3}, "HSE06 against r²SCAN+rVV10": {"on_each_member's_sign": {"agree": 3, "disagree": 0}, "on_each_pair's_order": {"agree": 3, "disagree": 0}, "mean_difference": -68.0, "mean_absolute_difference_as_percent_of_the_mean_size": 13.6, "mean_absolute_difference_in_changes_between_members_as_percent_of_their_mean_size": 32.1}}}, {"quantity": "the film's gap, in eV", "methods_and_checks": ["Single points, in VASP unless another code is named, on r²SCAN+rVV10 structures that the learned potential PET-MAD searched, at 0 K with static nuclei. One-shot HSE06 is HSE06's energy and levels on r²SCAN+rVV10's orbitals, without self-consistency. The crystals' ionisation energies in HSE06, one-shot or self-consistent, against 9 from photoemission on oxides and GaN: 7% off on average (our mark is 10%), and 3 are too large in size; the changes between them are 71% off (mark 50%), and 24 of 27 go the right way. This missed our marks. A search with twice the effort, from another seed, found a lower form, by over 0.02 J/m², in 3 of 34 films with an ending or moved ions that keep their phase. The largest gain was 0.09 J/m², or 8% of their mean surface energy. The records give the forms so found, but a film with no such start may have missed as much. With hydrogen on the faces, the levels depend on which of several nearly tied arrangements is lowest. In 33 of our first 94 watered films with several forms, those within 0.1 eV of each other differed by over 0.5 eV in the vacuum's step, and by up to 1.9 eV, or 30% of an ionisation energy. One-shot gaps are wider than self-consistent ones by 10% in TiO2, 32% in CeO2, and within 5% of them in our other compounds that had both."], "members": [{"member": "HfO2", "note": "The bare film that its change counts from is only metastable, 0.25 J/m² over one that has left the phase, in r²SCAN+rVV10.", "r²SCAN+rVV10": 3.63, "one-shot HSE06": 4.65, "HSE06": 4.4}, {"member": "ZrO2", "note": "The bare film that its change counts from is only metastable, 0.24 J/m² over one that has left the phase, in r²SCAN+rVV10.", "r²SCAN+rVV10": 3.49, "one-shot HSE06": 4.68, "HSE06": 4.43}, {"member": "Hf0.5Zr0.5O2", "note": "The bare film that its change counts from is only metastable, 0.18 J/m² over one that has left the phase, in r²SCAN+rVV10.", "r²SCAN+rVV10": 3.68, "one-shot HSE06": 4.8, "HSE06": 4.54}], "agreement": {"margin": 0.05, "all methods": {"on_each_member's_sign": {"agree": 3, "disagree": 0}, "on_each_pair's_order": {"agree": 1, "disagree": 0, "too_close_to_tell": 2}}, "one-shot HSE06 against r²SCAN+rVV10": {"on_each_member's_sign": {"agree": 3, "disagree": 0}, "on_each_pair's_order": {"agree": 1, "disagree": 0, "too_close_to_tell": 2}, "mean_difference": 1.11, "mean_absolute_difference_as_percent_of_the_mean_size": 30.8, "mean_absolute_difference_in_changes_between_members_as_percent_of_their_mean_size": 89.5}, "HSE06 against r²SCAN+rVV10": {"on_each_member's_sign": {"agree": 3, "disagree": 0}, "on_each_pair's_order": {"agree": 1, "disagree": 0, "too_close_to_tell": 2}, "mean_difference": 0.857, "mean_absolute_difference_as_percent_of_the_mean_size": 23.8, "mean_absolute_difference_in_changes_between_members_as_percent_of_their_mean_size": 89.5}}}, {"quantity": "the crystal's ionisation energy through the film's faces, as their mean, in eV", "methods_and_checks": ["Single points, in VASP unless another code is named, on r²SCAN+rVV10 structures that the learned potential PET-MAD searched, at 0 K with static nuclei. One-shot HSE06 is HSE06's energy and levels on r²SCAN+rVV10's orbitals, without self-consistency. The crystals' ionisation energies in HSE06, one-shot or self-consistent, against 9 from photoemission on oxides and GaN: 7% off on average (our mark is 10%), and 3 are too large in size; the changes between them are 71% off (mark 50%), and 24 of 27 go the right way. This missed our marks. A search with twice the effort, from another seed, found a lower form, by over 0.02 J/m², in 3 of 34 films with an ending or moved ions that keep their phase. The largest gain was 0.09 J/m², or 8% of their mean surface energy. The records give the forms so found, but a film with no such start may have missed as much. With hydrogen on the faces, the levels depend on which of several nearly tied arrangements is lowest. In 33 of our first 94 watered films with several forms, those within 0.1 eV of each other differed by over 0.5 eV in the vacuum's step, and by up to 1.9 eV, or 30% of an ionisation energy. One-shot gaps are wider than self-consistent ones by 10% in TiO2, 32% in CeO2, and within 5% of them in our other compounds that had both."], "members": [{"member": "HfO2", "note": "The bare film that its change counts from is only metastable, 0.25 J/m² over one that has left the phase, in r²SCAN+rVV10.", "r²SCAN+rVV10": 6.78, "one-shot HSE06": 7.53, "HSE06": 7.51}, {"member": "ZrO2", "note": "The bare film that its change counts from is only metastable, 0.24 J/m² over one that has left the phase, in r²SCAN+rVV10.", "r²SCAN+rVV10": 6.7, "one-shot HSE06": 7.44, "HSE06": 7.42}, {"member": "Hf0.5Zr0.5O2", "note": "The bare film that its change counts from is only metastable, 0.18 J/m² over one that has left the phase, in r²SCAN+rVV10.", "r²SCAN+rVV10": 6.67, "one-shot HSE06": 7.42, "HSE06": 7.4}], "agreement": {"margin": 0.05, "all methods": {"on_each_member's_sign": {"agree": 3, "disagree": 0}, "on_each_pair's_order": {"agree": 2, "disagree": 0, "too_close_to_tell": 1}}, "one-shot HSE06 against r²SCAN+rVV10": {"on_each_member's_sign": {"agree": 3, "disagree": 0}, "on_each_pair's_order": {"agree": 2, "disagree": 0, "too_close_to_tell": 1}, "mean_difference": 0.747, "mean_absolute_difference_as_percent_of_the_mean_size": 11.1, "mean_absolute_difference_in_changes_between_members_as_percent_of_their_mean_size": 9.1}, "HSE06 against r²SCAN+rVV10": {"on_each_member's_sign": {"agree": 3, "disagree": 0}, "on_each_pair's_order": {"agree": 2, "disagree": 0, "too_close_to_tell": 1}, "mean_difference": 0.727, "mean_absolute_difference_as_percent_of_the_mean_size": 10.8, "mean_absolute_difference_in_changes_between_members_as_percent_of_their_mean_size": 9.1}}}, {"quantity": "the energy of the change from the bare film, against free H2O at 0 K, in eV for each pair of charges", "methods_and_checks": ["Single points, in VASP unless another code is named, on r²SCAN+rVV10 structures that the learned potential PET-MAD searched, at 0 K with static nuclei. One-shot HSE06 is HSE06's energy and levels on r²SCAN+rVV10's orbitals, without self-consistency. It hasn't been checked against measurements. A search with twice the effort, from another seed, found a lower form, by over 0.02 J/m², in 3 of 34 films with an ending or moved ions that keep their phase. The largest gain was 0.09 J/m², or 8% of their mean surface energy. The records give the forms so found, but a film with no such start may have missed as much."], "members": [{"member": "HfO2", "note": "The bare film that its change counts from is only metastable, 0.25 J/m² over one that has left the phase, in r²SCAN+rVV10.", "r²SCAN+rVV10": -3.156, "r²SCAN": -3.005, "PBEsol": -2.821, "LDA": -3.079, "one-shot HSE06": -2.736, "HSE06": -2.727}, {"member": "ZrO2", "note": "The bare film that its change counts from is only metastable, 0.24 J/m² over one that has left the phase, in r²SCAN+rVV10.", "r²SCAN+rVV10": -3.051, "r²SCAN": -2.941, "PBEsol": -2.686, "LDA": -2.962, "one-shot HSE06": -2.757, "HSE06": -2.759}, {"member": "Hf0.5Zr0.5O2", "note": "The bare film that its change counts from is only metastable, 0.18 J/m² over one that has left the phase, in r²SCAN+rVV10.", "r²SCAN+rVV10": -2.891, "r²SCAN": -2.75, "PBEsol": -2.583, "LDA": -2.845, "one-shot HSE06": -2.509, "HSE06": -2.501}], "agreement": {"margin": 0.03, "all methods": {"on_each_member's_sign": {"agree": 3, "disagree": 0}, "on_each_pair's_order": {"agree": 2, "disagree": 1}}, "r²SCAN against r²SCAN+rVV10": {"on_each_member's_sign": {"agree": 3, "disagree": 0}, "on_each_pair's_order": {"agree": 3, "disagree": 0}, "mean_difference": 0.134, "mean_absolute_difference_as_percent_of_the_mean_size": 4.4, "mean_absolute_difference_in_changes_between_members_as_percent_of_their_mean_size": 15.5}, "PBEsol against r²SCAN+rVV10": {"on_each_member's_sign": {"agree": 3, "disagree": 0}, "on_each_pair's_order": {"agree": 3, "disagree": 0}, "mean_difference": 0.336, "mean_absolute_difference_as_percent_of_the_mean_size": 11.1, "mean_absolute_difference_in_changes_between_members_as_percent_of_their_mean_size": 21.5}, "LDA against r²SCAN+rVV10": {"on_each_member's_sign": {"agree": 3, "disagree": 0}, "on_each_pair's_order": {"agree": 3, "disagree": 0}, "mean_difference": 0.0707, "mean_absolute_difference_as_percent_of_the_mean_size": 2.3, "mean_absolute_difference_in_changes_between_members_as_percent_of_their_mean_size": 16.2}, "one-shot HSE06 against r²SCAN+rVV10": {"on_each_member's_sign": {"agree": 3, "disagree": 0}, "on_each_pair's_order": {"agree": 2, "disagree": 0, "too_close_to_tell": 1}, "mean_difference": 0.365, "mean_absolute_difference_as_percent_of_the_mean_size": 12.0, "mean_absolute_difference_in_changes_between_members_as_percent_of_their_mean_size": 47.5}, "HSE06 against r²SCAN+rVV10": {"on_each_member's_sign": {"agree": 3, "disagree": 0}, "on_each_pair's_order": {"agree": 2, "disagree": 1}, "mean_difference": 0.37, "mean_absolute_difference_as_percent_of_the_mean_size": 12.2, "mean_absolute_difference_in_changes_between_members_as_percent_of_their_mean_size": 51.7}}}, {"quantity": "the mean surface stress, in N/m", "methods_and_checks": ["Single points, in VASP unless another code is named, on r²SCAN+rVV10 structures that the learned potential PET-MAD searched, at 0 K with static nuclei. One-shot HSE06 is HSE06's energy and levels on r²SCAN+rVV10's orbitals, without self-consistency. It hasn't been checked against measurements. A search with twice the effort, from another seed, found a lower form, by over 0.02 J/m², in 3 of 34 films with an ending or moved ions that keep their phase. The largest gain was 0.09 J/m², or 8% of their mean surface energy. The records give the forms so found, but a film with no such start may have missed as much."], "members": [{"member": "HfO2", "note": "The bare film that its change counts from is only metastable, 0.25 J/m² over one that has left the phase, in r²SCAN+rVV10.", "r²SCAN+rVV10": -0.18}, {"member": "ZrO2", "note": "The bare film that its change counts from is only metastable, 0.24 J/m² over one that has left the phase, in r²SCAN+rVV10.", "r²SCAN+rVV10": -0.07}, {"member": "Hf0.5Zr0.5O2", "note": "The bare film that its change counts from is only metastable, 0.18 J/m² over one that has left the phase, in r²SCAN+rVV10.", "r²SCAN+rVV10": -0.02}]}, {"quantity": "the vacuum's level beside the polarisation's negative face, over that beside its positive one, in eV", "methods_and_checks": ["Single points, in VASP unless another code is named, on r²SCAN+rVV10 structures that the learned potential PET-MAD searched, at 0 K with static nuclei. One-shot HSE06 is HSE06's energy and levels on r²SCAN+rVV10's orbitals, without self-consistency. It hasn't been checked against measurements. A search with twice the effort, from another seed, found a lower form, by over 0.02 J/m², in 3 of 34 films with an ending or moved ions that keep their phase. The largest gain was 0.09 J/m², or 8% of their mean surface energy. The records give the forms so found, but a film with no such start may have missed as much. With hydrogen on the faces, the levels depend on which of several nearly tied arrangements is lowest. In 33 of our first 94 watered films with several forms, those within 0.1 eV of each other differed by over 0.5 eV in the vacuum's step, and by up to 1.9 eV, or 30% of an ionisation energy."], "members": [{"member": "HfO2", "note": "The bare film that its change counts from is only metastable, 0.25 J/m² over one that has left the phase, in r²SCAN+rVV10.", "r²SCAN+rVV10": -1.63, "r²SCAN": -1.64, "PBEsol": -1.45, "LDA": -1.38}, {"member": "ZrO2", "note": "The bare film that its change counts from is only metastable, 0.24 J/m² over one that has left the phase, in r²SCAN+rVV10.", "r²SCAN+rVV10": -1.44, "r²SCAN": -1.47, "PBEsol": -1.27, "LDA": -1.24}, {"member": "Hf0.5Zr0.5O2", "note": "The bare film that its change counts from is only metastable, 0.18 J/m² over one that has left the phase, in r²SCAN+rVV10.", "r²SCAN+rVV10": -1.52, "r²SCAN": -1.53, "PBEsol": -1.34, "LDA": -1.29}], "agreement": {"margin": 0.05, "all methods": {"on_each_member's_sign": {"agree": 3, "disagree": 0}, "on_each_pair's_order": {"agree": 2, "disagree": 0, "too_close_to_tell": 1}}, "r²SCAN against r²SCAN+rVV10": {"on_each_member's_sign": {"agree": 3, "disagree": 0}, "on_each_pair's_order": {"agree": 3, "disagree": 0}, "mean_difference": -0.0167, "mean_absolute_difference_as_percent_of_the_mean_size": 1.1, "mean_absolute_difference_in_changes_between_members_as_percent_of_their_mean_size": 10.5}, "PBEsol against r²SCAN+rVV10": {"on_each_member's_sign": {"agree": 3, "disagree": 0}, "on_each_pair's_order": {"agree": 3, "disagree": 0}, "mean_difference": 0.177, "mean_absolute_difference_as_percent_of_the_mean_size": 11.5, "mean_absolute_difference_in_changes_between_members_as_percent_of_their_mean_size": 5.3}, "LDA against r²SCAN+rVV10": {"on_each_member's_sign": {"agree": 3, "disagree": 0}, "on_each_pair's_order": {"agree": 2, "disagree": 0, "too_close_to_tell": 1}, "mean_difference": 0.227, "mean_absolute_difference_as_percent_of_the_mean_size": 14.8, "mean_absolute_difference_in_changes_between_members_as_percent_of_their_mean_size": 26.3}}}, {"quantity": "the polar shift in the film's middle, as a percentage of the crystal's", "methods_and_checks": ["Single points, in VASP unless another code is named, on r²SCAN+rVV10 structures that the learned potential PET-MAD searched, at 0 K with static nuclei. One-shot HSE06 is HSE06's energy and levels on r²SCAN+rVV10's orbitals, without self-consistency. It hasn't been checked against measurements. A search with twice the effort, from another seed, found a lower form, by over 0.02 J/m², in 3 of 34 films with an ending or moved ions that keep their phase. The largest gain was 0.09 J/m², or 8% of their mean surface energy. The records give the forms so found, but a film with no such start may have missed as much. With hydrogen on the faces, the levels depend on which of several nearly tied arrangements is lowest. In 33 of our first 94 watered films with several forms, those within 0.1 eV of each other differed by over 0.5 eV in the vacuum's step, and by up to 1.9 eV, or 30% of an ionisation energy."], "members": [{"member": "HfO2", "note": "The bare film that its change counts from is only metastable, 0.25 J/m² over one that has left the phase, in r²SCAN+rVV10.", "r²SCAN+rVV10": 103.0}, {"member": "ZrO2", "note": "The bare film that its change counts from is only metastable, 0.24 J/m² over one that has left the phase, in r²SCAN+rVV10.", "r²SCAN+rVV10": 104.0}, {"member": "Hf0.5Zr0.5O2", "note": "The bare film that its change counts from is only metastable, 0.18 J/m² over one that has left the phase, in r²SCAN+rVV10.", "r²SCAN+rVV10": 106.0}]}]}